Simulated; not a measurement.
{"material": "P-3m1 Sb₂Te(0001) on P-6m2 MoP(0001)", "family": "joints between two conductors", "design": {"substrate": "MoP", "film": "Sb2Te", "fit": 1}, "method": "One abrupt interface between two stoichiometric slabs in vacuum, at 0 K, with the film strained to the substrate. Indices are on the axes of each space group's standard setting. Each crystal was relaxed beforehand in r²SCAN+rVV10 in VASP. The learned potential PET-MAD ranked its faces and endings, and with D3 chose the arrangement, and but for magnetic metals and some other magnets set the film's thinning and inner displacements and each slab's far face, which DFT holds as they are. r²SCAN+rVV10 in our DFT code (PAW, 480 eV, dipole correction) relaxed up to 6 Å on each side of the interface, and the same atoms of each slab alone, for up to three pairs of endings. The values are those of the pair with the highest work of separation less the cost of its two cuts, which is the potential's less what the bare slabs gain in DFT.", "check_against_measurements": {"summary": "The works were compared with published values for 30 pairs. The 6 pairs of solid elements, whose values rest on estimated surface energies, were 0.27 J/m² off (root mean square), but the 24 of a metal on a carbide, nitride or boride, mostly measured as liquid drops and then raised by 28% (the median by which the solid metals' calculated surface energies exceed their liquids' measured surface tensions), were 1.3 J/m² too high on average, and their differences hardly beat predicting none (1.15 against 1.26 J/m²). The work functions of 41 faces, nearly all of elements, were 0.31 eV off, and 0.11 eV too low on average. Works between other compounds, and the distance, are unchecked. About a fifth of the library was added after this comparison: most of its magnets, ordered alloys and semimetals, every crystal of over 24 atoms, and those with Pr, Nd or a noble gas.", "properties": {"work of separation": {"bar": "missed, with an error in a change of 1.18 J/m², against a bar of 0.45 and 1.44 for predicting no change", "least_change_taken_as_resolved": "1.45 J/m²"}, "contact potential": {"bar": "missed, with an error in a change of 0.41 eV, against a bar of 0.30 and 0.82 for predicting no change", "least_change_taken_as_resolved": "0.45 eV"}}}, "warnings": ["Nothing tests how far the two crystals would react in time, or whether this interface could be grown. Other faces, endings or oxygen contents can give very different values."], "caution": "Some of these results are doubtful; see the notes after them.", "substrate": {"formula": "MoP", "space_group": "P-6m2", "lattice_lengths_A": [3.229, 3.229, 3.18], "face": "(0001)", "cells_in_the_ending": 1, "outer_planes_before_relaxing": "Mo, P at 1.6 Å", "on_the_relaxed_bare_face": "each element's outermost atom lies at a depth of 0.0 Å for Mo and 1.4 Å for P", "bare_work_function_eV": 4.23}, "film": {"formula": "Sb2Te", "space_group": "P-3m1", "lattice_lengths_A": [4.316, 4.316, 17.768], "face": "(0001)", "cells_in_the_ending": 1, "outer_planes_before_relaxing": "Te, Sb at 1.7 Å", "on_the_relaxed_bare_face": "each element's outermost atom lies at a depth of 0.0 Å for Te and 1.7 Å for Sb", "note": "The lattice lengths are the unstrained crystal's, and the bare levels the strained film's.", "bare_work_function_eV": 4.27}, "fit": "4 cells of Sb₂Te(0001) on 7 of MoP(0001), with [2-1-10] along [5-4-10], in 63.2 Å² and 92 atoms; the film is strained by −1.0% and −1.0% in the plane and +1.8% along its normal", "values": {"work_of_separation_J_per_m2": 2.41, "shortest_distance_across_A": 2.67, "contact_potential_eV": 0.03}, "standard_errors": {"contact_potential_eV": 0.07}, "definitions": {"work_of_separation_J_per_m2": "The energy to part the interface into two relaxed slabs, with the film still strained.", "shortest_distance_across_A": "The shortest distance between an atom of the substrate and one of the film.", "contact_potential_eV": "The film's work function less the substrate's, on the bare faces that join.", "standard_errors": "Rough allowances for tied endings, a field in a slab, charge in r²SCAN's bands or a semimetal's gap on the k-mesh. They aren't statistical, and leave out the method's own error."}, "search": ["the learned potential PET-MAD, with D3's dispersion, relaxed 64 placings of 4 pairs of endings, and has a work of separation of 2.60 J/m² for this one", "MoP ends, before relaxing and in one cell of its face, in Mo, P at 1.6 Å", "Sb₂Te ends, before relaxing and in one cell of its face, in Te, Sb at 1.7 Å"], "other_endings": ["in the same DFT with Sb₂Te ending in Sb, Sb at 1.5 Å, which ranks 0.40 J/m² behind: contact potential −0.01 eV and work of separation 2.01 J/m², with a bare work function of 4.22 eV for Sb₂Te and Sb–Mo nearest across (its joined cell's furthest atom, of Sb, moved 0.78 Å)"], "bonding": "shortest distance across 2.67 Å (Te–Mo, the film's atom first); contacts within 1.17 times their covalent radii and 0.7 Å of both atoms' shortest: Te–Mo 19.0 per nm² at 2.67–2.83 Å, Sb–Mo 1.6 per nm² at 2.94 Å", "structure": {"cell_A": [[-1.615, 8.39, 0.0], [-6.458, -5.593, 0.0], [0.0, 0.0, 43.2]], "symbols": "P Mo P Mo P Mo P Mo P Mo P Mo P Mo P Mo P Mo P Mo P Mo P Mo P Mo P Mo P Mo P Mo P Mo P Mo P Mo P Mo P Mo P Mo P Mo P Mo P Mo P Mo P Mo P Mo Sb Sb Sb Sb Te Sb Te Sb Te Sb Sb Sb Sb Te Sb Te Sb Te Sb Sb Sb Sb Te Sb Te Sb Te Sb Sb Sb Sb Te Sb Te Sb Te", "substrate_atoms": 56, "positions_from_the_learned_potential_A": [[-4.84, -0.93, 7.2], [-4.84, -2.8, 8.79], [-4.84, -0.93, 10.38], [-4.84, -2.8, 11.98], [-4.84, -0.93, 13.57], [-4.82, -2.78, 15.14], [-4.81, -0.91, 16.84], [-4.82, -2.78, 18.24], [-6.46, 1.86, 7.2], [-6.46, -0.0, 8.79], [-6.46, 1.86, 10.38], [-6.46, -0.0, 11.98], [-6.46, 1.86, 13.57], [-6.45, -0.0, 15.15], [-6.46, 1.86, 16.75], [-6.5, -0.01, 18.26], [-3.23, 1.86, 7.2], [-3.23, -0.0, 8.79], [-3.23, 1.86, 10.38], [-3.23, -0.0, 11.98], [-3.23, 1.86, 13.57], [-3.23, -0.0, 15.16], [-3.26, 1.85, 16.83], [-3.08, -0.02, 18.35], [-4.84, 4.66, 7.2], [-4.84, 2.79, 8.79], [-4.84, 4.66, 10.38], [-4.84, 2.8, 11.98], [-4.84, 4.66, 13.57], [-4.83, 2.79, 15.15], [-4.84, 4.64, 16.84], [-4.88, 2.77, 18.3], [-6.46, -3.73, 7.2], [-1.62, 8.39, 8.79], [-6.46, -3.73, 10.38], [0.0, 0.0, 11.98], [-6.46, -3.72, 13.58], [-1.62, 8.39, 15.14], [-6.43, -3.68, 16.74], [-0.04, 0.09, 18.2], [-1.61, 4.66, 7.2], [-1.62, 2.79, 8.79], [-1.61, 4.66, 10.38], [-1.61, 2.8, 11.98], [-1.62, 4.66, 13.57], [-1.63, 2.8, 15.14], [-1.64, 4.67, 16.77], [-1.58, 2.73, 18.24], [-1.61, -0.93, 7.2], [-3.23, 5.59, 8.79], [-1.61, -0.93, 10.38], [-3.23, 5.59, 11.98], [-1.62, -0.93, 13.57], [-3.24, 5.59, 15.16], [-1.61, -0.96, 16.81], [-3.27, 5.59, 18.32], [-3.48, 4.69, 36.0], [-2.67, 7.02, 34.47], [-1.06, 5.16, 32.13], [-3.48, 4.69, 30.6], [-2.68, 7.02, 27.98], [-1.06, 5.15, 26.26], [-3.49, 4.66, 24.24], [-2.69, 6.96, 22.62], [-1.55, 4.55, 20.28], [-2.67, 0.5, 36.0], [-1.86, 2.83, 34.47], [-0.25, 0.96, 32.13], [-2.68, 0.49, 30.6], [-1.87, 2.82, 27.98], [-0.25, 0.96, 26.26], [-2.66, 0.48, 24.2], [-3.93, 2.65, 20.92], [-1.39, 1.01, 20.34], [-6.71, 1.89, 36.0], [-5.9, 4.22, 34.47], [-4.29, 2.36, 32.13], [-6.71, 1.89, 30.6], [-5.91, 4.22, 27.98], [-4.29, 2.36, 26.26], [-6.68, 1.89, 24.25], [-5.88, 4.28, 22.51], [-6.67, 1.91, 20.19], [-5.9, -2.3, 36.0], [-5.09, 0.03, 34.47], [-3.48, -1.83, 32.13], [-5.91, -2.3, 30.6], [-5.1, 0.03, 27.98], [-3.48, -1.84, 26.26], [-5.98, -2.28, 24.39], [-4.88, 0.16, 22.31], [-3.42, -1.92, 20.4]], "relaxed_positions_A": [[-4.84, -0.93, 7.2], [-4.84, -2.8, 8.79], [-4.84, -0.93, 10.38], [-4.84, -2.8, 11.98], [-4.84, -0.94, 13.56], [-4.82, -2.8, 15.14], [-4.83, -0.96, 16.78], [-4.79, -2.81, 18.24], [-6.46, 1.86, 7.2], [-6.46, -0.0, 8.79], [-6.46, 1.86, 10.38], [-6.46, 0.0, 11.98], [-6.46, 1.86, 13.56], [-6.45, -0.0, 15.14], [-6.45, 1.85, 16.76], [-6.45, -0.04, 18.25], [-3.23, 1.86, 7.2], [-3.23, -0.0, 8.79], [-3.23, 1.86, 10.38], [-3.23, 0.0, 11.98], [-3.23, 1.85, 13.56], [-3.23, -0.02, 15.16], [-3.27, 1.83, 16.78], [-3.15, -0.06, 18.3], [-4.84, 4.66, 7.2], [-4.84, 2.79, 8.79], [-4.84, 4.66, 10.38], [-4.84, 2.8, 11.98], [-4.84, 4.65, 13.56], [-4.85, 2.79, 15.15], [-4.85, 4.6, 16.82], [-4.85, 2.75, 18.33], [-6.46, -3.73, 7.2], [-1.62, 8.39, 8.79], [-6.46, -3.73, 10.38], [0.0, 0.0, 11.98], [-6.46, -3.73, 13.57], [-1.62, 8.39, 15.15], [-6.44, -3.69, 16.73], [-0.03, 0.12, 18.23], [-1.61, 4.66, 7.2], [-1.62, 2.79, 8.79], [-1.61, 4.66, 10.38], [-1.61, 2.8, 11.98], [-1.62, 4.66, 13.56], [-1.64, 2.79, 15.14], [-1.63, 4.67, 16.74], [-1.63, 2.71, 18.23], [-1.61, -0.93, 7.2], [-3.23, 5.59, 8.79], [-1.61, -0.93, 10.38], [-3.23, 5.59, 11.98], [-1.61, -0.94, 13.58], [-3.25, 5.59, 15.16], [-1.59, -0.98, 16.82], [-3.31, 5.54, 18.33], [-3.36, 4.85, 36.09], [-2.55, 7.18, 34.55], [-0.94, 5.32, 32.22], [-3.37, 4.85, 30.69], [-2.56, 7.18, 28.06], [-0.94, 5.32, 26.35], [-3.34, 4.83, 24.38], [-2.56, 7.04, 22.78], [-1.51, 4.5, 20.25], [-2.56, 0.66, 36.09], [-1.75, 2.99, 34.55], [-0.13, 1.13, 32.22], [-2.56, 0.66, 30.69], [-1.75, 2.99, 28.06], [-0.13, 1.12, 26.35], [-2.52, 0.69, 24.27], [-4.1, 3.09, 21.15], [-1.57, 1.0, 20.28], [-6.59, 2.06, 36.09], [-5.78, 4.39, 34.55], [-4.17, 2.52, 32.22], [-6.59, 2.05, 30.69], [-5.79, 4.38, 28.06], [-4.17, 2.52, 26.35], [-6.58, 2.13, 24.36], [-6.58, 4.41, 22.2], [-6.64, 1.86, 20.2], [-5.78, -2.14, 36.09], [-4.97, 0.19, 34.55], [-3.36, -1.67, 32.22], [-5.79, -2.14, 30.69], [-4.98, 0.19, 28.06], [-3.36, -1.68, 26.35], [-5.79, -2.15, 24.48], [-4.76, 0.56, 22.46], [-3.37, -1.89, 20.39]], "largest_force_eV_per_A": 0.051}, "notes_on_the_results": {"warnings": ["Sb₂Te has few states at its Fermi level, which its faces, strain or doping can therefore move, and it's calculated without spin–orbit coupling. On this k-mesh its slab shows a gap of 0.14 eV, within which that level is unsure, and the standard errors allow half of it.", "The joined cell has rearranged, moving an atom of Sb in Sb₂Te by 2.7 Å, and another search could end elsewhere."]}, "run_times": ["structure search with the learned potential PET-MAD and D3 (92 atoms): 221 s on 16 vCPUs (AMD EPYC).", "r²SCAN+rVV10 relaxation of a slab in our DFT code, 5 runs (36 to 92 atoms): 39 to 238 s each on 16 vCPUs (Intel Xeon).", "r²SCAN+rVV10 single point of a slab in our DFT code, 2 runs (92 atoms): 191 to 193 s each on 60 vCPUs (AMD EPYC).", "r²SCAN+rVV10 single point of a slab in our DFT code, 3 runs (36 to 56 atoms): 127 to 168 s each on 16 vCPUs (Intel Xeon)."]}